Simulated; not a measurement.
{"formula": "Sc2HfS4", "space_group": "Cmmm", "property": "band gap", "method": {"name": "HSE06, without phonons or spin–orbit coupling", "program": "dft", "known_error": "In our tests HSE06 closed several narrow gaps, of up to 0.3 eV, and an optical one of 0.75 eV. A zero can also be false where the real crystal has a lower symmetry."}, "notes": ["The calculation keeps the crystal's symmetry, so it could miss a gap that needs orbitals or charges to order, or atoms to pair."], "values": {"band_gap_eV": 0.0}, "structure": {"cell": {"a": 7.399, "b": 10.268, "c": 3.636}, "sites": [["Sc", "4e", 0.25, 0.25, 0], ["Hf", "2c", 0.5, 0, 0.5], ["S", "4g", 0.2552, 0, 0], ["S", "4j", 0, 0.2477, 0.5]], "relaxed_in": "r²SCAN", "starting_structure": "a calculated one from the Alexandria database"}, "ground_state": {"method": "r²SCAN", "program": "dft", "energy_above_hull_meV_per_atom": 10, "band_gap_eV": 0.0, "band_gap_with_spin_orbit_eV": 0.0, "magnetic_order": "none"}, "run_times": {"this_property": ["HSE06 single point with band energies (7 atoms, 128 k-points, bands at 5 k-points): 18 s on 16 vCPUs (AMD EPYC)."]}}